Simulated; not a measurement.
{"formula": "CsCu2I3", "space_group": "Cmcm", "property": "relaxed structure and ground state", "method": {"name": "PBE0", "program": "dft", "in_general": "The crystal is relaxed with density functional theory in a plane-wave PAW code, using PBE0, a hybrid functional with a quarter of exact exchange, with spin. DFT starts from a learned potential's guess (PET-MAD or PET-OMat) where that lies near the starting structure, and from the starting structure too where the guess goes far. A few collinear magnetic orders are tried wherever a moment survives, and the relaxation keeps the starting symmetry unless such an order lowers it. All this is at 0 K, for perfectly ordered crystals, without zero-point energy, spin–orbit coupling, a Hubbard U or long-range dispersion forces. Here r²SCAN relaxes each crystal first and searches its magnetic orders. PBE0 then relaxes it again on a coarser k-mesh, and its energy is corrected to the usual mesh by the change that r²SCAN shows between the two. In HSE06, where we tested it, that leaves an error of about 2 meV per atom in an insulator, and up to 20 in a metal. Where both functionals give a crystal no moments and a gap of over 0.15 eV, and r²SCAN shows that the coarser mesh displaces its structure, that is corrected in the same way.", "caveats": ["PBE0 is meant for wide gaps. In our tests, those that it put under 5 eV were 0.5 eV too wide on average, though ZnO's and AgCl's were a little too narrow.", "Spin–orbit coupling, which is left out, may narrow this gap. In our tests on 207 iodides, pooled over methods from PBE and r²SCAN to hybrids and G₀W₀, it took 0.2 eV off the gap in the median, and up to 0.5."]}, "structure": {"cell": {"a": 11.174, "b": 14.071, "c": 5.786}, "sites": [["Cs", "4c", 0, 0.1927, 0.25], ["Cu", "8e", 0.3426, 0, 0], ["I", "4c", 0, 0.6067, 0.25], ["I", "8g", 0.2199, 0.88, 0.25]], "relaxed_in": "PBE0", "starting_structure": "a measured one from the Crystallography Open Database", "before_relaxation": {"space_group": "Cmcm", "cell": {"a": 10.548, "b": 13.172, "c": 6.097}, "sites": [["Cs", "4c", 0, 0.1722, 0.25], ["Cu", "8e", 0.351, 0, 0], ["I", "4c", 0, 0.6204, 0.25], ["I", "8g", 0.217, 0.881, 0.25]]}}, "values": {"volume_Å3_per_atom": 37.9, "density_g_per_cm3": 4.68, "formation_energy_eV_per_atom": -0.845, "band_gap_eV": 4.16, "least_direct_gap_eV": 4.16, "magnetic_order": "none"}, "measured": ["Measured at an unlisted temperature: a = 10.548 Å, b = 13.172 Å and c = 6.097 Å (Jiang et al., RSC Advances, 2023; COD 7246302). The relaxed volume is 7.4% larger. In the measured cell, the relaxed fractional coordinates put every atom within 0.27 Å of its measured place."], "notes_on_the_results": {"notes": ["Relaxed CsCu₂I₃: space group Cmcm, 12 atoms in the primitive cell, 37.90 Å³ per atom, 4.68 g/cm³", "Neighbours: Cs has 8 I (4 at 3.93, 2 at 4.04 and 2 at 4.09 Å). Cu has 4 I (2 at 2.61 and 2 at 2.73 Å) and 2 Cu at 2.89 Å [CuI₄ tetrahedron, angles 100 to 117°]. I1 has 4 Cu at 2.73 Å and 2 Cs at 4.04 Å. I2 has 2 Cu at 2.61 Å (67° apart) and 3 Cs (2 at 3.93 and 1 at 4.09 Å).", "DFT ends in this structure both from the starting structure and from a learned potential's guess. Those two relaxations were in r²SCAN, from whose result PBE0 went on.", "Formation energy: −0.845 eV per atom, from bcc Cs (space group Im-3m), fcc Cu (space group Fm-3m) and solid I₂ (space group Cmce).", "Magnetism: no moments.", "r²SCAN had relaxed the crystal to 35.73 Å³ per atom.", "Band gap (PBE0): 4.16 eV, direct, at Γ. Spin–orbit coupling, which is left out, may narrow this gap. In our tests on 207 iodides, pooled over methods from PBE and r²SCAN to hybrids and G₀W₀, it took 0.2 eV off the gap in the median, and up to 0.5. On this structure r²SCAN's gap is 2.55 eV, and direct. PBE0 is meant for wide gaps. In our tests, those that it put under 5 eV were 0.5 eV too wide on average, though ZnO's and AgCl's were a little too narrow."]}, "run_times": {"this_calculation": ["r²SCAN single point, 4 runs (12 atoms): from 6 s (16 k-points) to 23 s (24 k-points, spin-polarised) on 4 vCPUs, summing to 64 s.", "r²SCAN relaxation, 2 runs (12 atoms): 19 s (24 k-points, 7 steps) and 23 s (16 k-points, 8 steps) on 4 vCPUs (AMD EPYC).", "r²SCAN relaxation (12 atoms, 90 k-points, 2 steps): 9 s on 16 vCPUs (AMD EPYC).", "PBE0 relaxation, 2 runs (12 atoms): 48 s (16 k-points, 2 steps) and 3.0 min (3×3×3 k-mesh, 12 steps) on 16 vCPUs (AMD EPYC).", "r²SCAN single point with band energies (12 atoms, 24 k-points, bands at 48 k-points): 10 s on 16 vCPUs (Intel Xeon).", "r²SCAN single point with band energies (12 atoms, 24 k-points, bands at 4 k-points): 14 s on 4 vCPUs (Intel Xeon).", "PBE0 single point (12 atoms, 24 k-points): 20 s on 16 vCPUs (AMD EPYC).", "Together these used 79 vCPU-minutes."]}}